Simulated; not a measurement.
{"formula": "C3H5CuN4S", "space_group": "P2_1/c", "property": "relaxed structure and formation energy", "method": {"name": "r²SCAN+rVV10", "program": "dft", "known_error": "On molecular and organic crystals with hydrogen in our tests, none with a Hubbard U, it put 14 formation energies 0.1 eV per atom below their measured enthalpies, and made volumes 5% too small, on average. Its competing phases and elements may have used any of our builds. Put on one zero, their energies agreed within 0.13 meV per atom in nine of ten, but about one magnetic run in fifty ended in another state."}, "notes": ["The hull is built from a list of measured and predicted phases of these elements, in the same method. Most of those were relaxed by a learned potential and then loosely by DFT, which in a few left the potential's cell as it was.", "In our tests the cohesive energies of 22 transition metals missed by 0.4 eV per atom on average, and a compound carries its elements' errors in proportion.", "The formation energy leaves out zero-point energy, which matters with so much hydrogen.", "An organic compound can lie far above the hull and still keep, since its bonds change only over high barriers.", "The groups are judged by their atoms' distances, and leave out bonds to metals.", "A label such as C1 counts that element's sites, in the structure's order.", "The formation energy is relative to fcc Cu, graphite, N₂ molecules, H₂ molecules and orthorhombic S₈.", "Our list of phases has no other structure of this formula, so none was compared.", "r²SCAN+rVV10 puts Cu's and Ag's filled d levels too high, so such a compound's gap is typically 0.6 to 1.1 eV too narrow, and can close."], "values": {"formation_energy_eV_per_atom": 0.042, "energy_above_hull_meV_per_atom": 279, "cohesive_energy_eV_per_atom": 4.33, "band_gap_eV": 2.59, "gap_is_direct": true, "least_direct_gap_eV": 2.59, "density_g_per_cm3": 2.26, "volume_Å3_per_atom": 10.1, "magnetic_order": "none", "covalent_groups_of_non_metals_per_formula_unit": {"C3H5N4S": 1}, "dimensions_of_bonding": 2, "is_polar": false, "nearest_neighbours_Å": {"C–H": 1.09, "N–N": 1.32, "C–N": 1.33, "C–S": 1.74, "Cu–N": 1.95}, "neighbours": {"Cu": "3 N (1 at 1.95, 1 at 1.97 and 1 at 2.01 Å) and 1 S at 2.36 Å [CuN₃S, with angles of 98 to 121°]", "C1": "2 N at 1.33 and 1.34 Å (112° apart) and 1 S at 1.74 Å", "C2": "2 H at 1.09 Å (108° apart), 1 C at 1.51 Å and 1 S at 1.83 Å (C–C–S 113°)", "C3": "3 H at 1.09 Å and 1 C at 1.51 Å", "N1 and N3": "2 N at 1.32 to 1.34 Å (109 to 110° apart) and 1 Cu at 1.97 to 2.01 Å", "N2": "1 C at 1.34 Å, 1 N at 1.34 Å (C–N–N 105°) and 1 Cu at 1.95 Å", "N4": "1 C at 1.33 Å and 1 N at 1.34 Å (C–N–N 104°)", "H1, H2, H3, H4 and H5": "1 C at 1.09 Å", "S": "2 C at 1.74 and 1.83 Å (99° apart) and 1 Cu at 2.36 Å"}, "shortest_distances_of_other_pairs_Å": {"Cu–Cu": 3.51}, "lowest_mixture_of_other_formulas": [{"formula": "C3H6N6", "space_group": "P2_1/c", "share_of_atoms": 0.625, "formation_energy_eV_per_atom": -0.23}, {"formula": "NH3", "space_group": "P2_13", "share_of_atoms": 0.143, "formation_energy_eV_per_atom": -0.365, "structure_is_from": "the Materials Project"}, {"formula": "CuS", "space_group": "R-3m", "share_of_atoms": 0.143, "formation_energy_eV_per_atom": -0.291, "structure_is_from": "our own calculations"}, {"formula": "C", "share_of_atoms": 0.089}], "energy_above_that_mixture_meV_per_atom": 279}, "measured": ["Measured at an unlisted temperature: a = 8.780 Å, b = 6.470 Å, c = 10.828 Å and β = 106.42° (Liu et al., CrystEngComm, 2015; COD 7219214). The relaxed volume is 4.2% smaller. In the measured cell, the relaxed fractional coordinates put every atom but H within 0.07 Å of its measured place, and every H within 0.19 Å. A measured place of H is often rough, above all where it was found with X-rays, which hardly see H and put it too near the atom that it is bonded to.", "Measured: volume 10.75 Å³/atom (293 K, diffraction).", "Measured: volume 10.54 Å³/atom (296 K, diffraction)."], "structure": {"cell": {"a": 8.623, "b": 6.416, "c": 10.686, "beta": 106.98}, "sites": [["Cu", "4e", 0.008, 0.0877, 0.3465], ["C", "4e", 0.1744, 0.0091, 0.1435], ["C", "4e", 0.3543, 0.6819, 0.1021], ["C", "4e", 0.4837, 0.2096, 0.8731], ["N", "4e", 0.0582, 0.1956, 0.6192], ["N", "4e", 0.0965, 0.1416, 0.2013], ["N", "4e", 0.111, 0.233, 0.5169], ["N", "4e", 0.1853, 0.0818, 0.0296], ["H", "4e", 0.2755, 0.7051, 0.0027], ["H", "4e", 0.3684, 0.5147, 0.12], ["H", "4e", 0.408, 0.2376, 0.7733], ["H", "4e", 0.4186, 0.2308, 0.4393], ["H", "4e", 0.5012, 0.542, 0.6108], ["S", "4e", 0.2419, 0.7323, 0.7134]], "relaxed_in": "r²SCAN+rVV10", "before_relaxation": {"source": "a measured one from the Crystallography Open Database", "space_group": "P2_1/c", "cell": {"a": 8.78, "b": 6.47, "c": 10.828, "beta": 106.42}, "sites": [["Cu", "4e", 0.0147, 0.0846, 0.3489], ["C", "4e", 0.1744, 0.0084, 0.142], ["C", "4e", 0.3531, 0.6841, 0.1001], ["C", "4e", 0.4867, 0.2128, 0.8749], ["N", "4e", 0.058, 0.1999, 0.6192], ["N", "4e", 0.0977, 0.1392, 0.2005], ["N", "4e", 0.1103, 0.236, 0.5176], ["N", "4e", 0.1846, 0.0802, 0.0293], ["H", "4e", 0.2907, 0.714, 0.0127], ["H", "4e", 0.3679, 0.5356, 0.1077], ["H", "4e", 0.4252, 0.2394, 0.7879], ["H", "4e", 0.4322, 0.233, 0.4332], ["H", "4e", 0.499, 0.5665, 0.6122], ["S", "4e", 0.2432, 0.7308, 0.7114]]}}, "notes_on_the_results": {"notes": ["DFT reaches this structure both by itself and after a learned potential has taken the relaxation's first steps. No distortion of lower symmetry was looked for, except any that an order of spins or orbitals brings, so the crystal may be unstable against one.", "The strongest bonds, judged by their lengths, form layers, and the shortest contact between those is H–H at 2.26 Å. Between atoms other than H it is C–N at 3.44 Å.", "The CuS in the mixture lies 8 meV per atom below a measured form, which is in space group P6_3/mmc (COD 9009723).", "The relaxed crystal is itself among the listed phases, and the Materials Project or the COD lists a sample in its space group.", "No moments survive from a start with parallel spins.", "The band gap is direct, at the zone-boundary point k = (0.5, 0, 0). The conduction bands are as low at the zone-boundary point k = (0.5, 0, −0.5), to within 0.01 eV. Here k is in the reciprocal axes of the conventional cell."]}, "run_times": {"relaxation_and_ground_state": ["The learned potential PET-MAD, first guess at the structure, which DFT may not use (56 atoms): 20 s on 4 vCPUs (Intel Xeon).", "r²SCAN+rVV10 single point, 2 runs (56 atoms, 18 k-points, spin-polarised): 56 to 71 s each on 4 vCPUs (Intel Xeon).", "r²SCAN+rVV10 relaxation, 3 runs (56 atoms): from 31 s (12 k-points, 7 steps) to 85 s (18 k-points, 14 steps) on 4 vCPUs (AMD EPYC 9R45), summing to 2.5 min.", "r²SCAN+rVV10 relaxation (56 atoms, 72 k-points, 2 steps): 3 s on one H100 GPU.", "r²SCAN+rVV10 single point with band energies (56 atoms, 18 k-points, bands at 60 k-points): 3 s on one H100 GPU.", "r²SCAN+rVV10 single point with band energies (56 atoms, 18 k-points, bands at 38 k-points): 46 s on 4 vCPUs (Intel Xeon 6975P-C).", "Together these used 23 vCPU-minutes and 7 s of an H100."]}}